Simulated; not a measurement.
{"material": "HfGa₃ on β-Ga₂O₃(001)", "family": "contacts to zinc oxide and gallium oxide", "design": {"semiconductor": "beta-Ga2O3", "face": "(001)", "contact": "HfGa3"}, "name": "HfGa₃ on β-Ga₂O₃(001)", "semiconductor": "beta-Ga2O3", "semiconductor_face": "(001)", "contact": "HfGa3", "contact_structure": "relaxed from COD 1522705", "contact_space_group": "I4/mmm", "spin": "none, so any magnetic order is left out", "terminating_element": null, "segregated_element": null, "method": "Periodic cells of alternating semiconductor and contact, each with two interfaces and its own orientation of the contact, which takes the strain. The learned potential PET-MAD chose each cell's endings and arrangement. The DFT code then relaxed all but the semiconductor's middle in r²SCAN (PAW, 480 eV). A barrier joins r²SCAN's Fermi level to the bulk's HSE06 band edges through the electrostatic potential in that middle. It and the interface energy are means of the cell's two interfaces. The interface energy is against the bulk semiconductor and the strained contact, whose strain energy is the learned potential's, at the chemical potentials given, which are in the middle of any range that is left free, and against the pure element for any added atoms. That with no reservoir has each cell at the potentials that favour it least, of those that the two crystals allow. A relaxation has settled once its forces are under 0.12 eV/Å and the next step promises under 0.03 eV, or once they are under 0.35 eV/Å and two steps have gained under 0.03 eV.", "check_against_measurements": {"summary": "This method failed its comparison with measurements on such contacts. Against published electron barriers of 28 contacts on ZnO and β-Ga₂O₃, it was 0.57 eV off (root mean square), and 0.28 eV too low on average. The difference between two contacts was 0.75 eV off, which is worse than the 0.25 eV of predicting none, as it makes barriers vary with the metal far more than measured ones do. Compounds and interface energies are unchecked. That comparison came before the search was made to favour stoichiometric faces, and a rerun of most of its cases was still worse than predicting none. The calculated gaps of ZnO and β-Ga₂O₃ are only 2.50 and 4.19 eV, against a measured 3.35 (as quoted in Allen's thesis, University of Canterbury, 2008) and 4.88 (as quoted by Mock et al., Physical Review B 96, 245205, 2017), so hole barriers are probably too low. So these values are this method's, and aren't known to be a real contact's.", "properties": {}}, "notes": ["every interface is clean and at 0 K; the search lets the outer 3 to 4 Å of each crystal mix, which for a reactive metal can take up most or all of the contact, as that may be only 11 Å thick", "the search is short and can miss the lowest arrangement, and the barriers have no image lowering or band bending", "the k-mesh is shifted to leave out the zone's centre, so states at a band's very edge aren't sampled; a negative barrier means that the Fermi level lies in the band, and its size is rough", "in choosing the cells, any more or less O than a stoichiometric face has was priced at whichever end of the semiconductor's range of chemical potentials favours it least"], "caution": "Some of these results are doubtful; see the notes after them.", "electron_barrier_eV": -0.01, "hole_barrier_eV": 4.2, "hse06_band_gap_eV": 4.19, "interface_energy_J_per_m2": 0.02, "interface_energy_with_no_reservoir_J_per_m2": 0.72, "values_are": "means over the cells", "cells_without_a_result": 0, "barrier_standard_error_eV": 0.19, "barrier_standard_error_is": "from the 0.27 eV by which such a contact's cells usually scatter", "chemical_potentials_against_the_elements_eV": {"Ga": -0.28, "O": -3.29, "Hf": -0.82}, "cells": [{"contact_face": "(101)", "contact_strains_percent": [1.2, -2.8], "area_angstrom2": 74.5, "formula": "Ga112Hf21O107", "electron_barrier_eV": 0.0, "hole_barrier_eV": 4.18, "interface_energy_J_per_m2": -0.02, "rough_electron_barriers_at_the_semiconductors_upper_and_lower_faces_from_the_field_in_its_middle_eV": [-0.11, 0.12], "k_mesh": [4, 4, 1], "largest_force_eV_per_angstrom": 0.094, "relaxation_settled": true, "thickest_mixed_layer_angstrom": 0.8, "contact_atoms": 69, "contact_atoms_over_3.6_angstrom_from_the_semiconductors": 45, "structure_from_the_learned_potential": {"lattice_angstrom": [[4.557, 6.128, 0.0], [-7.596, 6.128, 0.0], [-4.889, -0.714, 41.182]], "species": ["Ga", "Ga", "Ga", "Ga", "Ga", "Ga", "Ga", "Ga", "Ga", "Ga", "Ga", "Hf", "O", "Hf", "O", "Hf", "Ga", "Hf", "O", "O", "O", "O", "O", "O", "O", "O", "Ga", "O", "Ga", "Ga", "O", "Ga", "O", "O", "Ga", "Ga", "Ga", "Ga", "O", "O", "O", "O", "O", "O", "O", "O", "Ga", "Ga", "Ga", "Ga", "O", "O", "O", "O", "Ga", "Ga", "Ga", "Ga", "O", "O", "O", "O", "O", "O", "O", "O", "Ga", "Ga", "Ga", "Ga", "O", "O", "O", "O", "Ga", "Ga", "Ga", "Ga", "O", "O", "O", "O", "O", "O", "O", "O", "Ga", "Ga", "Ga", "Ga", "O", "O", "O", "O", "Ga", "Ga", "Ga", "Ga", "O", "O", "O", "O", "O", "O", "O", "O", "Ga", "Ga", "Ga", "Ga", "O", "O", "O", "O", "Ga", "Ga", "Ga", "Ga", "O", "O", "O", "O", "O", "O", "O", "O", "Ga", "Ga", "Ga", "Ga", "O", "O", "O", "O", "Ga", "Ga", "Ga", "Ga", "O", "O", "O", "O", "O", "O", "O", "O", "Ga", "Ga", "Ga", "Ga", "O", "O", "O", "O", "Ga", "Ga", "Ga", "Ga", "O", "O", "O", "O", "O", "O", "O", "O", "Ga", "Ga", "Ga", "Ga", "O", "O", "O", "Ga", "O", "Ga", "Ga", "Ga", "O", "O", "O", "O", "O", "O", "O", "O", "Hf", "Hf", "Hf", "O", "Hf", "Hf", "Ga", "Ga", "Ga", "Ga", "Ga", "Ga", "Ga", "Ga", "Ga", "Ga", "Ga", "Ga", "Hf", "Hf", "Hf", "Hf", "Ga", "Ga", "Ga", "Ga", "Ga", "Ga", "Ga", "Ga", "Ga", "Ga", "Ga", "Ga", "Hf", "Hf", "Hf", "Hf", "Ga", "Ga", "Ga", "Ga", "Ga", "Ga", "Ga", "Ga", "Ga", "Ga", "Ga", "Ga", "Hf", "Hf", "Hf", "Hf"], "cartesian_positions_angstrom": [[0.465, 7.789, -16.1], [-4.323, 9.29, -16.186], [-6.796, 6.055, -16.144], [-1.81, 4.584, -15.95], [-1.778, 1.746, -15.038], [-1.394, 9.713, -14.952], [0.683, 5.126, -14.869], [-3.544, 6.004, -14.628], [-5.593, 7.627, -14.633], [-4.096, 11.156, -14.519], [-1.056, 7.036, -14.002], [-3.278, 8.698, -13.43], [2.644, 7.678, -13.06], [-0.224, 2.798, -12.896], [0.871, 1.122, -12.913], [-6.264, 5.301, -12.442], [-2.922, 5.246, -12.321], [1.6, 6.061, -12.182], [1.322, 3.972, -11.922], [-4.55, 4.264, -11.852], [-1.544, 4.033, -11.849], [-2.877, 9.865, -11.799], [0.186, 6.345, -10.79], [-2.987, 6.274, -10.742], [2.949, 6.127, -10.721], [-6.133, 6.045, -10.612], [0.015, 9.515, -10.197], [-0.033, 2.288, -10.212], [1.511, 3.362, -10.164], [-1.535, 3.379, -10.105], [-4.604, 8.411, -10.034], [-3.035, 9.361, -10.003], [1.525, 8.494, -9.962], [-1.45, 8.456, -9.911], [-1.448, 6.563, -9.618], [-0.047, 0.401, -9.533], [-4.539, 6.523, -9.533], [1.521, 6.624, -9.351], [-1.454, 4.723, -8.871], [-4.529, 4.671, -8.836], [1.506, 4.652, -8.832], [-3.094, 10.768, -8.82], [-3.029, 6.753, -8.163], [-6.106, 6.735, -8.158], [3.055, 6.761, -8.143], [0.007, 6.757, -8.123], [-3.041, 4.872, -7.418], [-1.522, 10.984, -7.404], [0.004, 4.837, -7.407], [3.04, 4.8, -7.395], [0.002, 2.907, -7.241], [-4.557, 9.016, -7.19], [-3.027, 2.939, -7.188], [-1.533, 9.068, -7.158], [-6.082, 8.048, -6.814], [-3.033, 8.046, -6.799], [-0.004, 8.109, -6.799], [-1.514, 1.964, -6.788], [-3.047, 11.336, -6.277], [-4.559, 5.215, -6.278], [1.525, 5.191, -6.283], [-1.516, 5.19, -6.286], [0.002, 7.614, -5.054], [-1.518, 1.482, -5.048], [-3.037, 7.598, -5.044], [-6.082, 7.616, -5.052], [-3.038, 10.878, -4.484], [-4.557, 4.751, -4.484], [1.519, 4.751, -4.484], [-1.519, 4.751, -4.484], [0.0, 3.757, -4.196], [-4.557, 9.885, -4.196], [-3.038, 3.757, -4.196], [-1.519, 9.885, -4.196], [0.0, 1.848, -3.866], [-4.557, 7.976, -3.866], [1.519, 7.976, -3.866], [-1.519, 7.976, -3.866], [-3.038, 12.213, -3.178], [-4.557, 6.085, -3.178], [1.519, 6.085, -3.178], [-1.519, 6.085, -3.178], [0.0, 8.141, -2.462], [-1.519, 2.013, -2.462], [-3.038, 8.141, -2.462], [-6.076, 8.141, -2.462], [0.0, 6.251, -1.775], [3.038, 6.251, -1.775], [-3.038, 6.251, -1.775], [-6.076, 6.251, -1.775], [0.0, 4.341, -1.445], [3.038, 4.341, -1.445], [-3.038, 4.341, -1.445], [-1.519, 10.469, -1.445], [0.0, 9.476, -1.156], [-1.519, 3.348, -1.156], [-3.038, 9.476, -1.156], [1.519, 3.348, -1.156], [0.0, 0.476, -0.616], [-4.557, 6.604, -0.616], [1.519, 6.604, -0.616], [-1.519, 6.604, -0.616], [0.0, 9.008, 0.616], [-1.519, 2.88, 0.616], [-3.038, 9.008, 0.616], [1.519, 2.88, 0.616], [0.0, 0.008, 1.156], [-4.557, 6.136, 1.156], [1.519, 6.136, 1.156], [-1.519, 6.136, 1.156], [0.0, 5.143, 1.445], [3.038, 5.143, 1.445], [-3.038, 5.143, 1.445], [-6.076, 5.143, 1.445], [0.0, 3.233, 1.775], [-4.557, 9.361, 1.775], [-3.038, 3.233, 1.775], [-1.519, 9.361, 1.775], [0.0, 1.343, 2.462], [-4.557, 7.471, 2.462], [1.519, 7.471, 2.462], [-1.519, 7.471, 2.462], [0.0, 9.527, 3.178], [-1.519, 3.399, 3.178], [-3.038, 9.527, 3.178], [1.519, 3.399, 3.178], [0.0, 7.636, 3.866], [-1.519, 1.509, 3.866], [-3.038, 7.636, 3.866], [-6.076, 7.636, 3.866], [0.0, 5.727, 4.196], [3.038, 5.727, 4.196], [-3.038, 5.727, 4.196], [-6.076, 5.727, 4.196], [-4.557, 4.734, 4.484], [-1.519, 4.734, 4.484], [-3.038, 10.861, 4.484], [1.519, 4.734, 4.484], [0.003, 1.887, 5.05], [-4.56, 8.003, 5.05], [1.521, 8.006, 5.062], [-1.519, 8.001, 5.048], [-4.554, 4.274, 6.282], [-1.509, 4.296, 6.301], [-3.046, 10.408, 6.279], [1.51, 4.301, 6.293], [-4.556, 7.49, 6.779], [0.002, 1.41, 6.789], [-1.52, 7.532, 6.793], [1.527, 7.566, 6.82], [-3.033, 6.533, 7.166], [3.042, 6.578, 7.191], [-6.087, 6.537, 7.182], [0.009, 6.593, 7.23], [3.033, 4.661, 7.394], [-1.523, 10.73, 7.4], [0.004, 4.68, 7.428], [-3.037, 4.625, 7.414], [-4.566, 8.844, 8.106], [-1.522, 8.85, 8.127], [-0.003, 2.743, 8.146], [-3.019, 2.757, 8.184], [-3.102, 10.897, 8.845], [-4.562, 4.773, 8.857], [1.539, 4.818, 8.873], [-1.45, 4.831, 8.91], [1.524, 2.861, 9.368], [-3.115, 9.015, 9.489], [0.02, 9.035, 9.508], [-1.452, 2.968, 9.584], [-3.072, 7.137, 9.877], [-6.088, 7.114, 9.908], [3.044, 7.211, 9.972], [4.525, 6.162, 10.052], [0.054, 7.182, 10.101], [-1.512, 6.211, 10.146], [-4.567, 6.135, 10.118], [1.57, 6.144, 10.189], [-1.608, 9.327, 10.628], [-2.91, 3.353, 10.775], [-4.697, 9.217, 10.788], [0.127, 3.25, 10.809], [-3.004, 11.64, 11.77], [-4.595, 5.311, 11.796], [1.846, 5.429, 11.901], [-1.705, 5.831, 11.963], [1.532, 3.52, 12.177], [-1.637, 10.218, 12.38], [-3.05, 4.199, 12.547], [-0.088, 8.978, 12.913], [-1.128, 7.121, 13.482], [3.502, 5.663, 13.499], [-3.413, 8.883, 14.206], [-0.843, 4.134, 14.44], [1.519, 7.175, 14.616], [-5.971, 5.769, 14.729], [-0.155, 1.692, 14.946], [-3.241, 6.075, 15.039], [1.707, 4.332, 15.114], [-0.25, 8.76, 15.646], [-0.334, 6.081, 16.201], [-5.209, 7.854, 16.159], [-2.453, 3.208, 16.272], [-3.072, 10.723, 16.25], [2.482, 6.414, 17.127], [-4.764, 4.954, 17.139], [0.162, 3.369, 17.182], [-2.475, 7.973, 17.056], [-4.71, 9.761, 18.033], [0.222, 8.176, 18.182], [-7.007, 6.68, 17.984], [-2.062, 5.195, 18.024], [-1.996, 10.009, 18.865], [-1.596, 2.328, 18.919], [-4.371, 7.068, 18.804], [0.682, 5.398, 18.912], [3.466, 5.637, 19.815], [-3.772, 4.134, 19.8], [1.154, 2.559, 19.83], [-1.536, 7.147, 19.836], [1.258, 7.369, 20.716], [-5.946, 5.856, 20.687], [-1.032, 4.318, 20.737], [-3.673, 8.926, 20.718], [1.757, 4.537, 21.557], [-0.92, 9.11, 21.583], [-0.554, 1.444, 21.593], [-3.231, 6.069, 21.579], [-2.973, 10.865, 22.553], [-2.87, 3.227, 22.532], [-5.389, 7.814, 22.524], [-0.377, 6.292, 22.602], [2.319, 6.528, 23.383], [-4.952, 5.028, 23.474], [0.069, 3.446, 23.295], [-2.633, 8.091, 23.334], [0.015, 8.285, 24.576], [0.454, 0.648, 24.371], [-2.25, 5.224, 24.215], [2.788, 3.763, 24.213]]}, "structure_relaxed_in_r2scan": {"lattice_angstrom": [[4.557, 6.128, 0.0], [-7.596, 6.128, 0.0], [-4.897, -0.687, 41.142]], "species": ["Ga", "Ga", "Ga", "Ga", "Ga", "Ga", "Ga", "Ga", "Ga", "Ga", "Ga", "Hf", "O", "Hf", "O", "Hf", "Ga", "Hf", "O", "O", "O", "O", "O", "O", "O", "O", "Ga", "O", "Ga", "Ga", "O", "Ga", "O", "O", "Ga", "Ga", "Ga", "Ga", "O", "O", "O", "O", "O", "O", "O", "O", "Ga", "Ga", "Ga", "Ga", "O", "O", "O", "O", "Ga", "Ga", "Ga", "Ga", "O", "O", "O", "O", "O", "O", "O", "O", "Ga", "Ga", "Ga", "Ga", "O", "O", "O", "O", "Ga", "Ga", "Ga", "Ga", "O", "O", "O", "O", "O", "O", "O", "O", "Ga", "Ga", "Ga", "Ga", "O", "O", "O", "O", "Ga", "Ga", "Ga", "Ga", "O", "O", "O", "O", "O", "O", "O", "O", "Ga", "Ga", "Ga", "Ga", "O", "O", "O", "O", "Ga", "Ga", "Ga", "Ga", "O", "O", "O", "O", "O", "O", "O", "O", "Ga", "Ga", "Ga", "Ga", "O", "O", "O", "O", "Ga", "Ga", "Ga", "Ga", "O", "O", "O", "O", "O", "O", "O", "O", "Ga", "Ga", "Ga", "Ga", "O", "O", "O", "O", "Ga", "Ga", "Ga", "Ga", "O", "O", "O", "O", "O", "O", "O", "O", "Ga", "Ga", "Ga", "Ga", "O", "O", "O", "Ga", "O", "Ga", "Ga", "Ga", "O", "O", "O", "O", "O", "O", "O", "O", "Hf", "Hf", "Hf", "O", "Hf", "Hf", "Ga", "Ga", "Ga", "Ga", "Ga", "Ga", "Ga", "Ga", "Ga", "Ga", "Ga", "Ga", "Hf", "Hf", "Hf", "Hf", "Ga", "Ga", "Ga", "Ga", "Ga", "Ga", "Ga", "Ga", "Ga", "Ga", "Ga", "Ga", "Hf", "Hf", "Hf", "Hf", "Ga", "Ga", "Ga", "Ga", "Ga", "Ga", "Ga", "Ga", "Ga", "Ga", "Ga", "Ga", "Hf", "Hf", "Hf", "Hf"], "cartesian_positions_angstrom": [[0.489, 7.753, -16.113], [-4.274, 9.271, -16.1], [-6.802, 6.017, -16.045], [-1.802, 4.545, -15.995], [-1.77, 1.681, -15.022], [-1.324, 9.629, -14.904], [0.67, 5.143, -14.878], [-3.677, 5.959, -14.651], [-5.648, 7.694, -14.536], [-4.169, 11.115, -14.403], [-1.054, 6.995, -14.002], [-3.216, 8.629, -13.394], [2.606, 7.736, -13.019], [-0.231, 2.856, -12.972], [0.787, 1.153, -12.836], [-6.242, 5.311, -12.518], [-2.934, 5.287, -12.336], [1.627, 6.096, -12.228], [1.276, 3.989, -11.892], [-4.538, 4.28, -11.813], [-1.55, 4.064, -11.84], [-2.831, 9.885, -11.784], [0.197, 6.347, -10.745], [-2.986, 6.285, -10.704], [2.94, 6.146, -10.683], [-6.121, 6.05, -10.617], [0.007, 9.517, -10.202], [-0.035, 2.306, -10.067], [1.501, 3.367, -10.172], [-1.532, 3.389, -10.126], [-4.598, 8.434, -9.995], [-3.026, 9.383, -10.022], [1.524, 8.521, -9.898], [-1.451, 8.464, -9.841], [-1.416, 6.561, -9.666], [-0.04, 0.406, -9.579], [-4.549, 6.527, -9.558], [1.532, 6.63, -9.367], [-1.462, 4.728, -8.848], [-4.536, 4.671, -8.807], [1.513, 4.644, -8.797], [-3.08, 10.773, -8.797], [-3.049, 6.751, -8.129], [-6.104, 6.737, -8.134], [3.048, 6.753, -8.107], [0.027, 6.754, -8.088], [-3.04, 4.89, -7.436], [-1.519, 10.994, -7.422], [0.006, 4.851, -7.417], [3.039, 4.819, -7.409], [0.002, 2.928, -7.145], [-4.557, 9.039, -7.116], [-3.026, 2.959, -7.114], [-1.532, 9.081, -7.088], [-6.08, 8.053, -6.818], [-3.035, 8.05, -6.804], [-0.002, 8.113, -6.804], [-1.517, 1.963, -6.792], [-3.045, 11.342, -6.257], [-4.56, 5.22, -6.256], [1.526, 5.202, -6.258], [-1.515, 5.203, -6.266], [0.003, 7.629, -5.03], [-1.519, 1.496, -5.024], [-3.037, 7.615, -5.022], [-6.08, 7.628, -5.03], [-3.038, 10.878, -4.484], [-4.557, 4.751, -4.484], [1.519, 4.751, -4.484], [-1.519, 4.751, -4.484], [0.0, 3.757, -4.196], [-4.557, 9.885, -4.196], [-3.038, 3.757, -4.196], [-1.519, 9.885, -4.196], [0.0, 1.848, -3.866], [-4.557, 7.976, -3.866], [1.519, 7.976, -3.866], [-1.519, 7.976, -3.866], [-3.038, 12.213, -3.178], [-4.557, 6.085, -3.178], [1.519, 6.085, -3.178], [-1.519, 6.085, -3.178], [0.0, 8.141, -2.462], [-1.519, 2.013, -2.462], [-3.038, 8.141, -2.462], [-6.076, 8.141, -2.462], [0.0, 6.251, -1.775], [3.038, 6.251, -1.775], [-3.038, 6.251, -1.775], [-6.076, 6.251, -1.775], [0.0, 4.341, -1.445], [3.038, 4.341, -1.445], [-3.038, 4.341, -1.445], [-1.519, 10.469, -1.445], [0.0, 9.476, -1.156], [-1.519, 3.348, -1.156], [-3.038, 9.476, -1.156], [1.519, 3.348, -1.156], [0.0, 0.476, -0.616], [-4.557, 6.604, -0.616], [1.519, 6.604, -0.616], [-1.519, 6.604, -0.616], [0.0, 9.008, 0.616], [-1.519, 2.88, 0.616], [-3.038, 9.008, 0.616], [1.519, 2.88, 0.616], [0.0, 0.008, 1.156], [-4.557, 6.136, 1.156], [1.519, 6.136, 1.156], [-1.519, 6.136, 1.156], [0.0, 5.143, 1.445], [3.038, 5.143, 1.445], [-3.038, 5.143, 1.445], [-6.076, 5.143, 1.445], [0.0, 3.233, 1.775], [-4.557, 9.361, 1.775], [-3.038, 3.233, 1.775], [-1.519, 9.361, 1.775], [0.0, 1.343, 2.462], [-4.557, 7.471, 2.462], [1.519, 7.471, 2.462], [-1.519, 7.471, 2.462], [0.0, 9.527, 3.178], [-1.519, 3.399, 3.178], [-3.038, 9.527, 3.178], [1.519, 3.399, 3.178], [0.0, 7.636, 3.866], [-1.519, 1.509, 3.866], [-3.038, 7.636, 3.866], [-6.076, 7.636, 3.866], [0.0, 5.727, 4.196], [3.038, 5.727, 4.196], [-3.038, 5.727, 4.196], [-6.076, 5.727, 4.196], [-4.557, 4.734, 4.484], [-1.519, 4.734, 4.484], [-3.038, 10.861, 4.484], [1.519, 4.734, 4.484], [0.002, 1.87, 5.026], [-4.56, 7.986, 5.028], [1.52, 7.993, 5.037], [-1.52, 7.989, 5.023], [-4.555, 4.274, 6.262], [-1.512, 4.291, 6.278], [-3.048, 10.403, 6.257], [1.509, 4.292, 6.267], [-4.558, 7.49, 6.789], [-0.002, 1.408, 6.795], [-1.523, 7.542, 6.798], [1.52, 7.574, 6.827], [-3.031, 6.524, 7.097], [3.034, 6.566, 7.118], [-6.091, 6.523, 7.109], [0.006, 6.576, 7.145], [3.03, 4.65, 7.403], [-1.525, 10.72, 7.422], [0.002, 4.67, 7.435], [-3.04, 4.62, 7.435], [-4.578, 8.85, 8.081], [-1.523, 8.858, 8.101], [-0.003, 2.746, 8.118], [-3.028, 2.762, 8.16], [-3.109, 10.901, 8.81], [-4.565, 4.791, 8.833], [1.528, 4.826, 8.829], [-1.462, 4.833, 8.873], [1.514, 2.85, 9.377], [-3.135, 9.023, 9.535], [0.023, 9.06, 9.556], [-1.456, 2.973, 9.625], [-3.087, 7.13, 9.827], [-6.101, 7.094, 9.848], [3.036, 7.204, 9.922], [4.516, 6.146, 10.069], [0.048, 7.176, 10.032], [-1.524, 6.219, 10.132], [-4.58, 6.133, 10.154], [1.561, 6.144, 10.179], [-1.608, 9.34, 10.607], [-2.941, 3.37, 10.743], [-4.713, 9.2, 10.747], [0.132, 3.228, 10.77], [-3.017, 11.586, 11.739], [-4.621, 5.317, 11.8], [1.821, 5.389, 11.849], [-1.709, 5.799, 11.908], [1.519, 3.512, 12.21], [-1.669, 10.155, 12.444], [-3.063, 4.236, 12.569], [-0.065, 9.013, 12.904], [-1.164, 7.062, 13.509], [3.543, 5.632, 13.52], [-3.412, 8.861, 14.245], [-0.788, 4.171, 14.414], [1.482, 7.128, 14.543], [-6.01, 5.801, 14.72], [-0.296, 1.659, 15.017], [-3.28, 6.076, 15.002], [1.729, 4.329, 15.094], [-0.246, 8.821, 15.554], [-0.304, 6.098, 16.238], [-5.227, 7.875, 16.161], [-2.445, 3.194, 16.244], [-3.051, 10.684, 16.264], [2.515, 6.408, 17.058], [-4.746, 4.98, 17.118], [0.188, 3.374, 17.164], [-2.451, 7.946, 16.996], [-4.683, 9.75, 18.075], [0.247, 8.152, 18.125], [-6.977, 6.674, 18.003], [-2.029, 5.165, 18.006], [-1.93, 9.941, 18.864], [-1.617, 2.36, 18.878], [-4.298, 7.054, 18.811], [0.71, 5.376, 18.899], [3.481, 5.631, 19.807], [-3.748, 4.104, 19.791], [1.161, 2.548, 19.825], [-1.5, 7.128, 19.826], [1.278, 7.354, 20.691], [-5.915, 5.841, 20.649], [-1.021, 4.324, 20.75], [-3.657, 8.916, 20.728], [1.762, 4.544, 21.55], [-0.899, 9.117, 21.569], [-0.555, 1.456, 21.561], [-3.208, 6.064, 21.572], [-3.018, 10.932, 22.506], [-2.816, 3.154, 22.568], [-5.434, 7.816, 22.505], [-0.394, 6.325, 22.59], [2.325, 6.511, 23.412], [-4.925, 5.023, 23.406], [0.081, 3.453, 23.311], [-2.606, 8.101, 23.317], [0.031, 8.279, 24.634], [0.435, 0.62, 24.432], [-2.236, 5.188, 24.213], [2.82, 3.733, 24.197]]}}, {"contact_face": "(101)", "contact_strains_percent": [1.2, -2.8], "area_angstrom2": 74.5, "formula": "Ga112Hf22O106", "electron_barrier_eV": -0.03, "hole_barrier_eV": 4.22, "interface_energy_J_per_m2": 0.06, "rough_electron_barriers_at_the_semiconductors_upper_and_lower_faces_from_the_field_in_its_middle_eV": [-0.08, 0.02], "k_mesh": [4, 4, 1], "largest_force_eV_per_angstrom": 0.113, "relaxation_settled": true, "thickest_mixed_layer_angstrom": 0.8, "contact_atoms": 70, "contact_atoms_over_3.6_angstrom_from_the_semiconductors": 44, "structure_from_the_learned_potential": {"lattice_angstrom": [[4.557, 6.128, 0.0], [-7.596, 6.128, 0.0], [1.308, -6.303, 41.269]], "species": ["Ga", "Ga", "Ga", "Ga", "Ga", "Ga", "Ga", "Ga", "Ga", "Ga", "Ga", "Ga", "Hf", "Hf", "O", "Hf", "Hf", "Hf", "O", "O", "O", "O", "O", "O", "O", "O", "Ga", "Ga", "Ga", "O", "O", "Ga", "O", "O", "Ga", "Ga", "Ga", "Ga", "O", "O", "O", "O", "O", "O", "O", "O", "Ga", "Ga", "Ga", "Ga", "O", "O", "O", "O", "Ga", "Ga", "Ga", "Ga", "O", "O", "O", "O", "O", "O", "O", "O", "Ga", "Ga", "Ga", "Ga", "O", "O", "O", "O", "Ga", "Ga", "Ga", "Ga", "O", "O", "O", "O", "O", "O", "O", "O", "Ga", "Ga", "Ga", "Ga", "O", "O", "O", "O", "Ga", "Ga", "Ga", "Ga", "O", "O", "O", "O", "O", "O", "O", "O", "Ga", "Ga", "Ga", "Ga", "O", "O", "O", "O", "Ga", "Ga", "Ga", "Ga", "O", "O", "O", "O", "O", "O", "O", "O", "Ga", "Ga", "Ga", "Ga", "O", "O", "O", "O", "Ga", "Ga", "Ga", "Ga", "O", "O", "O", "O", "O", "O", "O", "O", "Ga", "Ga", "Ga", "Ga", "O", "O", "O", "O", "Ga", "Ga", "Ga", "Ga", "O", "O", "O", "O", "O", "O", "O", "O", "Ga", "Ga", "Ga", "Ga", "O", "O", "O", "Ga", "Ga", "O", "Ga", "Ga", "O", "O", "O", "O", "O", "O", "O", "O", "Hf", "Hf", "Hf", "O", "Hf", "Hf", "Ga", "Ga", "Ga", "Ga", "Ga", "Ga", "Ga", "Ga", "Ga", "Ga", "Ga", "Ga", "Hf", "Hf", "Hf", "Hf", "Ga", "Ga", "Ga", "Ga", "Ga", "Ga", "Ga", "Ga", "Ga", "Ga", "Ga", "Ga", "Hf", "Hf", "Hf", "Hf", "Ga", "Ga", "Ga", "Ga", "Ga", "Ga", "Ga", "Ga", "Ga", "Ga", "Ga", "Ga", "Hf", "Hf", "Hf", "Hf"], "cartesian_positions_angstrom": [[1.117, 7.454, -16.466], [-5.93, 6.006, -16.252], [-1.049, 4.453, -16.29], [-3.604, 9.179, -16.23], [1.568, 2.257, -15.293], [-3.671, 11.787, -15.044], [-4.334, 4.442, -14.863], [-1.678, 6.008, -14.464], [-2.434, 2.407, -14.488], [1.374, 5.947, -14.354], [-1.92, 8.511, -14.527], [-4.218, 6.958, -14.062], [-0.159, 3.693, -13.375], [-4.497, 9.745, -13.404], [-0.176, 1.779, -12.969], [-0.019, 7.665, -12.656], [-3.123, 4.887, -12.313], [4.557, 6.174, -12.108], [1.523, 3.75, -12.068], [-3.245, 10.193, -11.865], [-4.415, 3.436, -11.768], [-1.399, 4.037, -11.716], [-0.009, 6.576, -10.956], [-3.096, 6.11, -10.754], [-6.149, 6.211, -10.738], [3.158, 6.326, -10.725], [1.549, 3.332, -10.266], [-3.082, 9.507, -10.148], [-1.44, 3.285, -10.02], [-1.608, 8.448, -9.961], [-4.556, 8.428, -10.005], [-0.011, 9.333, -9.896], [0.075, 2.314, -9.897], [-2.962, 2.318, -9.795], [1.54, 6.544, -9.636], [-1.547, 6.557, -9.578], [-4.6, 6.554, -9.563], [0.012, 0.476, -9.297], [1.504, 4.716, -9.019], [-1.484, 4.718, -8.865], [-4.587, 4.68, -8.829], [-3.048, 10.801, -8.82], [0.002, 6.76, -8.22], [-3.055, 6.735, -8.178], [-6.05, 6.741, -8.105], [3.031, 6.736, -8.095], [-0.007, 4.87, -7.446], [-3.041, 4.883, -7.384], [3.046, 4.842, -7.405], [-1.511, 10.954, -7.373], [-4.557, 9.059, -7.213], [-1.505, 9.032, -7.198], [-0.013, 2.939, -7.204], [-3.05, 2.956, -7.15], [-3.041, 8.065, -6.826], [0.008, 8.042, -6.809], [-6.078, 8.11, -6.792], [-1.533, 1.97, -6.781], [-3.032, 11.323, -6.275], [-4.558, 5.221, -6.269], [1.51, 5.171, -6.316], [-1.511, 5.224, -6.286], [0.004, 7.591, -5.058], [-1.521, 1.473, -5.048], [-3.041, 7.619, -5.067], [-6.08, 7.618, -5.054], [-3.038, 10.878, -4.484], [-4.557, 4.751, -4.484], [1.519, 4.751, -4.484], [-1.519, 4.751, -4.484], [0.0, 3.757, -4.196], [-4.557, 9.885, -4.196], [-3.038, 3.757, -4.196], [-1.519, 9.885, -4.196], [0.0, 1.848, -3.866], [-4.557, 7.976, -3.866], [1.519, 7.976, -3.866], [-1.519, 7.976, -3.866], [-3.038, 12.213, -3.178], [-4.557, 6.085, -3.178], [1.519, 6.085, -3.178], [-1.519, 6.085, -3.178], [0.0, 8.141, -2.462], [-1.519, 2.013, -2.462], [-3.038, 8.141, -2.462], [-6.076, 8.141, -2.462], [0.0, 6.251, -1.775], [3.038, 6.251, -1.775], [-3.038, 6.251, -1.775], [-6.076, 6.251, -1.775], [0.0, 4.341, -1.445], [3.038, 4.341, -1.445], [-3.038, 4.341, -1.445], [-1.519, 10.469, -1.445], [0.0, 9.476, -1.156], [-1.519, 3.348, -1.156], [-3.038, 9.476, -1.156], [1.519, 3.348, -1.156], [0.0, 0.476, -0.616], [-4.557, 6.604, -0.616], [1.519, 6.604, -0.616], [-1.519, 6.604, -0.616], [0.0, 9.008, 0.616], [-1.519, 2.88, 0.616], [-3.038, 9.008, 0.616], [1.519, 2.88, 0.616], [0.0, 0.008, 1.156], [-4.557, 6.136, 1.156], [1.519, 6.136, 1.156], [-1.519, 6.136, 1.156], [0.0, 5.143, 1.445], [3.038, 5.143, 1.445], [-3.038, 5.143, 1.445], [-6.076, 5.143, 1.445], [0.0, 3.233, 1.775], [-4.557, 9.361, 1.775], [-3.038, 3.233, 1.775], [-1.519, 9.361, 1.775], [0.0, 1.343, 2.462], [-4.557, 7.471, 2.462], [1.519, 7.471, 2.462], [-1.519, 7.471, 2.462], [0.0, 9.527, 3.178], [-1.519, 3.399, 3.178], [-3.038, 9.527, 3.178], [1.519, 3.399, 3.178], [0.0, 7.636, 3.866], [-1.519, 1.509, 3.866], [-3.038, 7.636, 3.866], [-6.076, 7.636, 3.866], [0.0, 5.727, 4.196], [3.038, 5.727, 4.196], [-3.038, 5.727, 4.196], [-6.076, 5.727, 4.196], [-4.557, 4.734, 4.484], [-1.519, 4.734, 4.484], [-3.038, 10.861, 4.484], [1.519, 4.734, 4.484], [-0.0, 1.887, 5.055], [-4.555, 7.99, 5.069], [1.518, 8.021, 5.046], [-1.517, 7.999, 5.057], [-4.566, 4.306, 6.288], [-1.519, 4.312, 6.309], [-3.033, 10.399, 6.282], [1.518, 4.251, 6.276], [1.532, 7.512, 6.775], [-1.519, 7.506, 6.794], [-0.006, 1.424, 6.802], [-4.555, 7.552, 6.828], [3.047, 6.515, 7.108], [0.011, 6.539, 7.183], [-3.039, 6.561, 7.223], [-6.083, 6.588, 7.24], [-1.528, 10.793, 7.395], [3.038, 4.605, 7.388], [-3.045, 4.648, 7.414], [0.012, 4.609, 7.416], [-3.043, 2.742, 8.099], [-1.547, 8.868, 8.123], [0.002, 2.738, 8.166], [-4.547, 8.879, 8.185], [-4.549, 4.798, 8.855], [1.484, 4.77, 8.853], [-2.977, 10.938, 8.87], [-1.562, 4.766, 8.99], [-0.016, 8.993, 9.323], [1.531, 2.926, 9.553], [-1.541, 2.918, 9.569], [-2.983, 9.065, 9.57], [2.981, 7.152, 9.686], [-0.079, 7.146, 9.848], [-3.06, 7.191, 10.013], [1.465, 6.215, 10.0], [-0.014, 0.116, 10.008], [-6.014, 7.17, 10.09], [-4.528, 6.109, 10.16], [-1.564, 6.156, 10.221], [-4.461, 9.523, 10.736], [-3.153, 3.05, 10.776], [-1.405, 9.349, 10.806], [-0.043, 2.969, 10.822], [1.461, 5.65, 11.745], [-4.296, 5.345, 11.854], [4.255, 6.121, 11.864], [-1.501, 5.852, 12.042], [0.061, 9.49, 12.15], [3.046, 4.487, 12.376], [0.085, 1.963, 12.62], [1.344, 3.514, 12.994], [0.048, 5.183, 13.202], [-3.09, 5.932, 13.486], [-1.838, 3.364, 14.032], [-3.361, 8.667, 14.253], [1.201, 7.452, 14.321], [-5.766, 6.897, 14.472], [3.934, 5.136, 15.014], [-4.233, 4.003, 15.124], [-1.27, 7.248, 15.074], [0.581, 2.94, 15.55], [-4.042, 6.665, 16.261], [-1.927, 9.654, 16.335], [-1.613, 1.874, 16.294], [1.101, 5.386, 16.024], [-4.611, 9.472, 17.102], [-1.884, 4.878, 16.79], [-6.876, 6.433, 17.101], [0.328, 8.008, 17.148], [2.563, 6.128, 18.028], [-2.378, 7.681, 17.993], [0.255, 3.112, 18.115], [-4.645, 4.683, 17.959], [-0.178, 5.885, 18.751], [-5.112, 7.466, 18.874], [-2.473, 2.979, 18.811], [-2.834, 10.509, 18.87], [1.995, 4.155, 19.769], [-2.922, 5.705, 19.758], [-0.3, 1.108, 19.754], [-0.677, 8.794, 19.775], [-3.414, 8.542, 20.696], [-0.758, 3.967, 20.655], [-5.692, 5.492, 20.668], [1.496, 7.055, 20.618], [3.703, 5.263, 21.512], [-1.233, 6.794, 21.545], [1.452, 2.182, 21.538], [-3.514, 3.755, 21.545], [1.037, 5.026, 22.389], [-3.924, 6.494, 22.494], [-1.274, 1.934, 22.412], [-1.614, 9.57, 22.474], [-4.463, 9.417, 23.313], [-1.803, 4.803, 23.311], [-6.809, 6.274, 23.265], [0.504, 7.845, 23.314], [-2.292, 7.644, 24.335], [0.426, 3.084, 24.166], [-4.508, 4.524, 24.377], [2.696, 6.122, 24.26]]}, "structure_relaxed_in_r2scan": {"lattice_angstrom": [[4.557, 6.128, 0.0], [-7.596, 6.128, 0.0], [1.402, -6.312, 41.219]], "species": ["Ga", "Ga", "Ga", "Ga", "Ga", "Ga", "Ga", "Ga", "Ga", "Ga", "Ga", "Ga", "Hf", "Hf", "O", "Hf", "Hf", "Hf", "O", "O", "O", "O", "O", "O", "O", "O", "Ga", "Ga", "Ga", "O", "O", "Ga", "O", "O", "Ga", "Ga", "Ga", "Ga", "O", "O", "O", "O", "O", "O", "O", "O", "Ga", "Ga", "Ga", "Ga", "O", "O", "O", "O", "Ga", "Ga", "Ga", "Ga", "O", "O", "O", "O", "O", "O", "O", "O", "Ga", "Ga", "Ga", "Ga", "O", "O", "O", "O", "Ga", "Ga", "Ga", "Ga", "O", "O", "O", "O", "O", "O", "O", "O", "Ga", "Ga", "Ga", "Ga", "O", "O", "O", "O", "Ga", "Ga", "Ga", "Ga", "O", "O", "O", "O", "O", "O", "O", "O", "Ga", "Ga", "Ga", "Ga", "O", "O", "O", "O", "Ga", "Ga", "Ga", "Ga", "O", "O", "O", "O", "O", "O", "O", "O", "Ga", "Ga", "Ga", "Ga", "O", "O", "O", "O", "Ga", "Ga", "Ga", "Ga", "O", "O", "O", "O", "O", "O", "O", "O", "Ga", "Ga", "Ga", "Ga", "O", "O", "O", "O", "Ga", "Ga", "Ga", "Ga", "O", "O", "O", "O", "O", "O", "O", "O", "Ga", "Ga", "Ga", "Ga", "O", "O", "O", "Ga", "Ga", "O", "Ga", "Ga", "O", "O", "O", "O", "O", "O", "O", "O", "Hf", "Hf", "Hf", "O", "Hf", "Hf", "Ga", "Ga", "Ga", "Ga", "Ga", "Ga", "Ga", "Ga", "Ga", "Ga", "Ga", "Ga", "Hf", "Hf", "Hf", "Hf", "Ga", "Ga", "Ga", "Ga", "Ga", "Ga", "Ga", "Ga", "Ga", "Ga", "Ga", "Ga", "Hf", "Hf", "Hf", "Hf", "Ga", "Ga", "Ga", "Ga", "Ga", "Ga", "Ga", "Ga", "Ga", "Ga", "Ga", "Ga", "Hf", "Hf", "Hf", "Hf"], "cartesian_positions_angstrom": [[1.053, 7.464, -16.425], [-5.954, 6.024, -16.251], [-1.039, 4.493, -16.257], [-3.644, 9.241, -16.213], [1.59, 2.262, -15.304], [-3.673, 11.833, -15.031], [-4.537, 4.427, -14.765], [-1.701, 6.015, -14.433], [-2.51, 2.525, -14.472], [1.338, 5.947, -14.367], [-1.988, 8.493, -14.5], [-4.251, 6.963, -13.96], [-0.16, 3.679, -13.409], [-4.515, 9.791, -13.408], [-0.222, 1.755, -12.965], [-0.01, 7.703, -12.707], [-3.12, 4.836, -12.37], [4.583, 6.175, -12.118], [1.504, 3.732, -12.055], [-3.27, 10.209, -11.825], [-4.442, 3.44, -11.722], [-1.354, 4.061, -11.694], [0.011, 6.638, -10.912], [-3.081, 6.052, -10.716], [-6.159, 6.219, -10.671], [3.184, 6.353, -10.69], [1.552, 3.329, -10.27], [-3.081, 9.503, -10.143], [-1.436, 3.297, -10.037], [-1.617, 8.451, -9.868], [-4.555, 8.43, -9.941], [-0.008, 9.321, -9.896], [0.083, 2.345, -9.804], [-2.946, 2.334, -9.716], [1.548, 6.551, -9.685], [-1.535, 6.541, -9.628], [-4.579, 6.54, -9.596], [0.023, 0.485, -9.299], [1.525, 4.726, -8.988], [-1.475, 4.717, -8.83], [-4.585, 4.662, -8.79], [-3.042, 10.794, -8.783], [0.009, 6.754, -8.176], [-3.06, 6.728, -8.148], [-6.052, 6.736, -8.064], [3.063, 6.738, -8.052], [0.0, 4.889, -7.455], [-3.036, 4.891, -7.4], [3.047, 4.855, -7.42], [-1.51, 10.963, -7.38], [-4.555, 9.074, -7.135], [-1.504, 9.045, -7.106], [-0.003, 2.968, -7.11], [-3.046, 2.97, -7.068], [-3.039, 8.061, -6.833], [0.013, 8.042, -6.81], [-6.076, 8.108, -6.794], [-1.524, 1.978, -6.785], [-3.032, 11.326, -6.25], [-4.554, 5.226, -6.246], [1.516, 5.185, -6.29], [-1.51, 5.232, -6.261], [0.006, 7.606, -5.029], [-1.519, 1.492, -5.021], [-3.041, 7.633, -5.041], [-6.078, 7.633, -5.027], [-3.038, 10.878, -4.484], [-4.557, 4.751, -4.484], [1.519, 4.751, -4.484], [-1.519, 4.751, -4.484], [0.0, 3.757, -4.196], [-4.557, 9.885, -4.196], [-3.038, 3.757, -4.196], [-1.519, 9.885, -4.196], [0.0, 1.848, -3.866], [-4.557, 7.976, -3.866], [1.519, 7.976, -3.866], [-1.519, 7.976, -3.866], [-3.038, 12.213, -3.178], [-4.557, 6.085, -3.178], [1.519, 6.085, -3.178], [-1.519, 6.085, -3.178], [0.0, 8.141, -2.462], [-1.519, 2.013, -2.462], [-3.038, 8.141, -2.462], [-6.076, 8.141, -2.462], [0.0, 6.251, -1.775], [3.038, 6.251, -1.775], [-3.038, 6.251, -1.775], [-6.076, 6.251, -1.775], [0.0, 4.341, -1.445], [3.038, 4.341, -1.445], [-3.038, 4.341, -1.445], [-1.519, 10.469, -1.445], [0.0, 9.476, -1.156], [-1.519, 3.348, -1.156], [-3.038, 9.476, -1.156], [1.519, 3.348, -1.156], [0.0, 0.476, -0.616], [-4.557, 6.604, -0.616], [1.519, 6.604, -0.616], [-1.519, 6.604, -0.616], [0.0, 9.008, 0.616], [-1.519, 2.88, 0.616], [-3.038, 9.008, 0.616], [1.519, 2.88, 0.616], [0.0, 0.008, 1.156], [-4.557, 6.136, 1.156], [1.519, 6.136, 1.156], [-1.519, 6.136, 1.156], [0.0, 5.143, 1.445], [3.038, 5.143, 1.445], [-3.038, 5.143, 1.445], [-6.076, 5.143, 1.445], [0.0, 3.233, 1.775], [-4.557, 9.361, 1.775], [-3.038, 3.233, 1.775], [-1.519, 9.361, 1.775], [0.0, 1.343, 2.462], [-4.557, 7.471, 2.462], [1.519, 7.471, 2.462], [-1.519, 7.471, 2.462], [0.0, 9.527, 3.178], [-1.519, 3.399, 3.178], [-3.038, 9.527, 3.178], [1.519, 3.399, 3.178], [0.0, 7.636, 3.866], [-1.519, 1.509, 3.866], [-3.038, 7.636, 3.866], [-6.076, 7.636, 3.866], [0.0, 5.727, 4.196], [3.038, 5.727, 4.196], [-3.038, 5.727, 4.196], [-6.076, 5.727, 4.196], [-4.557, 4.734, 4.484], [-1.519, 4.734, 4.484], [-3.038, 10.861, 4.484], [1.519, 4.734, 4.484], [-0.002, 1.866, 5.029], [-4.554, 7.974, 5.042], [1.518, 7.995, 5.023], [-1.518, 7.98, 5.033], [-4.565, 4.282, 6.26], [-1.518, 4.288, 6.281], [-3.033, 10.384, 6.26], [1.52, 4.242, 6.255], [1.529, 7.492, 6.781], [-1.518, 7.498, 6.798], [-0.01, 1.407, 6.804], [-4.555, 7.538, 6.828], [3.045, 6.487, 7.04], [0.005, 6.504, 7.099], [-3.038, 6.531, 7.145], [-6.082, 6.552, 7.141], [-1.524, 10.766, 7.402], [3.038, 4.579, 7.41], [-3.042, 4.617, 7.417], [0.01, 4.581, 7.429], [-3.056, 2.728, 8.064], [-1.538, 8.857, 8.098], [0.003, 2.723, 8.132], [-4.548, 8.862, 8.151], [-4.543, 4.783, 8.814], [1.486, 4.748, 8.831], [-2.985, 10.92, 8.844], [-1.548, 4.739, 8.952], [-0.01, 8.976, 9.344], [1.531, 2.896, 9.58], [-1.538, 2.891, 9.61], [-2.969, 9.052, 9.608], [2.982, 7.118, 9.632], [-0.07, 7.108, 9.767], [-3.052, 7.164, 9.942], [1.473, 6.192, 10.012], [-0.014, 0.097, 10.024], [-6.001, 7.118, 9.977], [-4.517, 6.081, 10.157], [-1.554, 6.142, 10.201], [-4.482, 9.492, 10.705], [-3.148, 3.021, 10.734], [-1.374, 9.315, 10.774], [-0.034, 2.872, 10.812], [1.432, 5.596, 11.716], [-4.284, 5.307, 11.819], [4.234, 6.048, 11.836], [-1.497, 5.857, 12.003], [0.099, 9.46, 12.196], [3.032, 4.426, 12.402], [0.027, 1.92, 12.712], [1.298, 3.495, 12.982], [0.02, 5.176, 13.195], [-3.098, 5.941, 13.475], [-1.887, 3.419, 14.044], [-3.41, 8.697, 14.274], [1.258, 7.447, 14.27], [-5.772, 6.884, 14.445], [3.764, 5.39, 15.027], [-4.262, 4.036, 15.107], [-1.252, 7.288, 15.021], [0.528, 2.985, 15.532], [-4.018, 6.703, 16.212], [-1.957, 9.782, 16.291], [-1.605, 1.89, 16.287], [1.007, 5.392, 16.055], [-4.629, 9.505, 17.011], [-1.906, 4.907, 16.729], [-6.847, 6.511, 17.06], [0.339, 8.047, 17.104], [2.55, 6.138, 18.026], [-2.356, 7.751, 17.958], [0.268, 3.142, 18.097], [-4.652, 4.723, 17.945], [-0.218, 5.943, 18.73], [-5.053, 7.493, 18.815], [-2.456, 2.996, 18.791], [-2.858, 10.568, 18.82], [2.016, 4.193, 19.739], [-2.916, 5.753, 19.746], [-0.289, 1.142, 19.732], [-0.667, 8.835, 19.742], [-3.4, 8.58, 20.655], [-0.733, 4.007, 20.634], [-5.691, 5.527, 20.625], [1.496, 7.087, 20.6], [3.692, 5.282, 21.499], [-1.233, 6.833, 21.533], [1.469, 2.224, 21.478], [-3.514, 3.781, 21.503], [1.015, 5.107, 22.42], [-3.932, 6.544, 22.463], [-1.266, 1.941, 22.393], [-1.666, 9.654, 22.471], [-4.451, 9.45, 23.317], [-1.784, 4.825, 23.268], [-6.776, 6.304, 23.21], [0.529, 7.899, 23.254], [-2.263, 7.676, 24.307], [0.449, 3.084, 24.147], [-4.465, 4.541, 24.35], [2.76, 6.142, 24.312]]}}], "notes_on_the_results": {"notes": ["in cells 1 and 2 one or more of the contact's atoms have at least four O neighbours, as in their oxide, which the mixed layer's thickness can miss; the barrier is that of this reacted interface", "at electron barriers under 0.31 eV the Fermi level is inside r²SCAN's own conduction band, whose electrons may hold the barrier up", "a negative interface energy may mean that the two crystals gain by reacting, or may come from where a free chemical potential was put in its range. The barrier is that of the arrangements found, and another search could give a different one", "the search could add or remove atoms at the chemical potentials given, as if from a reservoir, and the interface energy includes what that gained; had the two crystals been their only source, with pure elements left over, the same cells would give 0.72 J/m², or less if those elements reacted in turn", "the valence edge is the highest level on the k-mesh, without spin–orbit coupling, so the gap and the hole barrier may be a little over this method's converged values"]}, "run_times": ["structure search with the learned potential PET-MAD, 4 runs (169 to 240 atoms): 757 to 1,196 s each on 16 vCPUs (AMD EPYC).", "r²SCAN relaxation, 2 runs (240 atoms): 608 to 778 s each on 16 vCPUs (Intel Xeon).", "r²SCAN single point (240 atoms): 2,131 s on 60 vCPUs (Intel Xeon).", "r²SCAN single point (240 atoms): 504 s on 60 vCPUs (Intel Xeon)."]}